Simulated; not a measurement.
{"formula": "Na3ZrV2Se6", "space_group": "C2/m", "property": "electric field gradients and quadrupole couplings", "method": {"name": "r²SCAN", "program": "dft", "known_error": "In our tests on 74 crystals, none a known magnet or with a U, 83 quadrupole couplings lay typically 10% from the measured ones, but small ones can be far off, and in four salts with nearly degenerate d orbitals Fe's Mössbauer splittings were mostly 1.6 to 3 times too large."}, "notes": ["The gradients are for atoms at rest. Vzz is the tensor's principal value of largest size. A coupling is the size of eQVzz/h, for the isotope's tabulated quadrupole moment Q (Stone, IAEA, INDC(NDS)-0833, 2021). A site's number counts its element's sites in the structure's order.", "The remaining notes are on the crystal's structure and ground state.", "r²SCAN can choose the wrong magnetic order, or give one to a crystal that really has none."], "caution": "The crystal's structure or ground state is in some doubt; see the notes after the results.", "structure": {"cell": {"a": 6.553, "b": 11.502, "c": 7.273, "beta": 107.7}, "sites": [["Na", "2a", 0, 0, 0], ["Na", "4g", 0, 0.3369, 0], ["Zr", "2d", 0, 0.5, 0.5], ["V", "4h", 0, 0.1721, 0.5], ["Se", "4i", 0.2287, 0, 0.7116], ["Se", "8j", 0.244, 0.3308, 0.7177]], "relaxed_in": "r²SCAN", "starting_structure": "a calculated one from the Alexandria database"}, "values": {"sites": {"Na1": {"Vzz_1e21_V_per_m2": -0.37, "asymmetry": 0.13, "Vzz_axis": "at 33° to its shortest bond (to Se)", "isotope": "23Na", "quadrupole_coupling_size_MHz": 0.929, "highest_NQR_line_MHz": 0.466}, "Na2": {"Vzz_1e21_V_per_m2": -0.31, "asymmetry": 0.34, "Vzz_axis": "at 45° to its shortest bond (to Se)", "isotope": "23Na", "quadrupole_coupling_size_MHz": 0.789, "highest_NQR_line_MHz": 0.402}, "Zr": {"Vzz_1e21_V_per_m2": 2.69, "asymmetry": 0.06, "isotope": "91Zr", "quadrupole_coupling_size_MHz": 11.5, "highest_NQR_line_MHz": 3.44}, "V": {"Vzz_1e21_V_per_m2": -4.54, "asymmetry": 0.65, "isotope": "51V", "quadrupole_coupling_size_MHz": 5.71, "highest_NQR_line_MHz": 1.17}, "Se1": {"Vzz_1e21_V_per_m2": -4.62, "asymmetry": 0.7}, "Se2": {"Vzz_1e21_V_per_m2": -4.51, "asymmetry": 0.5}}}, "ground_state": {"method": "r²SCAN", "program": "dft", "energy_above_hull_meV_per_atom": 0, "magnetic_order": "antiferromagnetic"}, "notes_on_the_results": {"notes": ["The gradients are those of the magnetic state, whose order, uneven filling of the orbitals or slight distortion can give a site a gradient or an asymmetry that the structure's symmetry forbids. Where it makes a site's atoms differ, the largest is given. Vzz runs from −4.51 to −4.27 at Se2. An NQR line leaves out the hyperfine field of that order, which would split it.", "The remaining notes are on the crystal's structure and ground state.", "In its magnetic order, a distortion strains the crystal by up to 0.8% and shifts atoms by up to 0.09 Å, which is averaged out in the structure that is given.", "Without a U, the gap in r²SCAN of a compound with moments on an open d shell can be several times too narrow."]}, "run_times": {"this_property": ["r²SCAN single point with electric field gradients (24 atoms, 256 k-points, spin-polarised): 3.2 min on 16 vCPUs (Intel Xeon)."]}}